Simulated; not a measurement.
{"formula": "MgCdTe2", "space_group": "Pmn2_1", "property": "refractive index and optical absorption", "method": {"name": "r²SCAN+rVV10 by independent particles, moved to HSE06's gap, without excitons, local fields, phonons or spin–orbit coupling", "program": "dft", "known_error": "In our tests on 54 crystals with direct gaps over 1.2 eV, it missed the refractive index measured below the gap by 3% on average, while Abbe numbers were about a quarter too high, and absorption near the edge was often only half the measured."}, "notes": ["If p, d or f levels of Te form a band edge, spin–orbit coupling mixes them, which can shrink the spread between polarisations.", "The onsets share the error of HSE06's gap. In our tests on 150 semiconductors to which it gave 1 to 4 eV, HSE06 missed the measured gap by 0.3 eV on average, and was up to about 1 eV too narrow in ionic ones.", "The remaining notes are on the crystal's structure and ground state.", "The gap in r²SCAN+rVV10 is typically 20 to 30% too narrow, by our tests.", "With spin–orbit coupling a gap in r²SCAN+rVV10 is usually too narrow, so it needn't be nearer the real one than the gap without."], "caution": "Some of these results are doubtful; see the notes after them.", "values": {"refractive_index_at_long_wavelengths": 2.45, "electronic_permittivity": 6.01, "refractive_index_at_589_nm": 2.68, "refractive_index_at_589_nm_by_polarisation": {"along a": 2.69, "along b": 2.67, "along c": 2.68}, "birefringence_at_long_wavelengths": 0.011, "birefringence_at_589_nm": 0.02, "abbe_number": null, "onset_of_direct_absorption_at_1_per_μm_eV": 2.44, "onset_above_band_gap_eV": 0.09, "onset_of_direct_absorption_at_10_per_μm_eV": 3.4, "direct_absorption_at_589_nm_per_μm": 0, "efficiency_of_an_ideal_solar_cell_0.5_μm_thick_by_direct_absorption_percent": 13.4}, "structure": {"cell": {"a": 4.587, "b": 7.908, "c": 7.498}, "sites": [["Mg", "2a", 0, 0.0815, 0], ["Cd", "2a", 0, 0.4142, 0.4996], ["Te", "2a", 0, 0.0777, 0.372], ["Te", "2a", 0, 0.4134, 0.8768]], "relaxed_in": "r²SCAN+rVV10", "starting_structure": "a calculated one from the Alexandria database"}, "ground_state": {"method": "r²SCAN+rVV10", "program": "dft", "energy_above_hull_meV_per_atom": 3, "magnetic_order": "none"}, "notes_on_the_results": {"notes": ["Every transition is moved up by 0.34 eV, which makes the least direct gap 2.35 eV, as in HSE06. That is also its band gap.", "The transition across r²SCAN+rVV10's least direct gap, at Γ, is allowed: its Kane energy 2|p|²/m is 3.96 eV, as a mean over polarisations (12 along a, 0.00 along b and 0.00 along c). Another strong transition lies only 0.11 eV higher, and isn't counted.", "Some polarisation reaches 1 per μm at 2.37 eV, and at 2.51 eV all of them do, a spread of 0.13 eV. By axis, it is first reached at 2.37 eV along a, 2.45 eV along b and 2.51 eV along c.", "Up to 9 eV, the mean ε₂, smoothed, has peaks of 11 at 4.8 eV and 11 at 6.1 eV.", "The mean index rises by 0.2536 from 656 to 486 nm, for an Abbe number of 6.6, which doesn't count, since the crystal absorbs at or near those wavelengths.", "Sunlight (AM1.5G) offers 8.2 mA/cm² above the band gap of 2.35 eV, of which a film 500 nm thick on a mirror, with no reflection at its front, absorbs 7.1. With only the radiative loss of a perfect absorber with that gap, a film's efficiency would be 13.4%.", "Spin–orbit coupling, which is left out, narrows the least direct gap by 0.25 eV, and may move the onsets by as much. The absorption at 589 nm could then be much stronger."]}, "run_times": {"this_property": ["HSE06 single point with band energies (8 atoms, 45 k-points, bands at 4 k-points): 16 s on 16 vCPUs (AMD EPYC).", "r²SCAN+rVV10 single point with independent-particle optics, 2 runs (8 atoms, 60 k-points): 28 s (1 k-point for the optics, 17 empty bands) and 3.3 min (47 empty bands) on 4 vCPUs (AMD EPYC).", "Together these used 19 vCPU-minutes."]}}